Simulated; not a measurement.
{"formula": "Sc2Zr3Ge4", "space_group": "P2_1/c", "property": "electric field gradients and quadrupole couplings", "method": {"name": "r²SCAN", "program": "dft", "known_error": "In our tests on 74 crystals, 83 quadrupole couplings of various elements lay typically 10% from the measured ones, and within 25% four times in five, though small ones can be far off."}, "notes": ["The gradients are for atoms at rest. Vzz is the tensor's principal value of largest size. A coupling is the size of eQVzz/h, for the isotope's tabulated quadrupole moment Q (Stone, IAEA, INDC(NDS)-0833, 2021). A site's number counts its element's sites in the structure's order."], "caution": "Some of these results are doubtful; see the notes after them.", "structure": {"cell": {"a": 7.313, "b": 7.325, "c": 7.036, "beta": 109.8}, "sites": [["Sc", "4e", 0.3123, 0.1756, 0.4374], ["Zr", "2a", 0, 0, 0], ["Zr", "4e", 0.2498, 0.6782, 0.2544], ["Ge", "4e", 0.0221, 0.1346, 0.6369], ["Ge", "4e", 0.4187, 0.5277, 0.6552]], "relaxed_in": "r²SCAN", "starting_structure": "a calculated one from the Alexandria database"}, "values": {"sites": {"Sc": {"Vzz_1e21_V_per_m2": 1.2, "asymmetry": 0.86, "Vzz_axis": "at 87° to its shortest bond (to Ge)", "isotope": "45Sc", "quadrupole_coupling_size_MHz": 6.4, "highest_NQR_line_MHz": 1.26}, "Zr1": {"Vzz_1e21_V_per_m2": 4.69, "asymmetry": 0.23, "isotope": "91Zr", "quadrupole_coupling_size_MHz": 19.9, "highest_NQR_line_MHz": 5.92}, "Zr2": {"Vzz_1e21_V_per_m2": 3.77, "asymmetry": 0.28, "isotope": "91Zr", "quadrupole_coupling_size_MHz": 16.0, "highest_NQR_line_MHz": 4.74}, "Ge1": {"Vzz_1e21_V_per_m2": 9.45, "asymmetry": 0.71, "isotope": "73Ge", "quadrupole_coupling_size_MHz": 44.8, "highest_NQR_line_MHz": 7.15}, "Ge2": {"Vzz_1e21_V_per_m2": -9.87, "asymmetry": 0.78, "isotope": "73Ge", "quadrupole_coupling_size_MHz": 46.8, "highest_NQR_line_MHz": 7.39}}}, "ground_state": {"method": "r²SCAN", "program": "dft", "energy_above_hull_meV_per_atom": 24, "magnetic_order": "none"}, "notes_on_the_results": {"notes": ["At Zr1, Zr2, Ge1 and Ge2, a coarser mesh of k-points may change the gradient by up to a quarter, or by 0.04 × 10²¹ V/m² where it is small.", "Where the asymmetry is near 1, Vzz's sign and axis say little."]}, "run_times": {"this_property": ["r²SCAN single point with electric field gradients, 2 runs (18 atoms): 38 s (280 k-points) and 58 s (560 k-points) on 16 vCPUs (Intel Xeon)."]}}